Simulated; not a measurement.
{"formula": "RaSrAmSbO6", "space_group": "P-1", "property": "Bader charges", "method": {"name": "r²SCAN, with Bader's analysis of the density", "program": "our DFT code", "known_error": "In our tests on over 100 crystals, our DFT code's and VASP's mean charges of an element differed by 0.01 e in the median, and by about 0.3 e at most, in perchlorates, where our DFT code's match a calculation with all the electrons."}, "notes": ["A Bader charge is not an oxidation state: in a salt it's usually smaller, and in an alloy it also counts how the atoms share the space.", "Our own script averages the atoms' charges, and gives any maximum of the density on a bond between two like atoms of a non-metal or metalloid to those atoms.", "The values leave out spin–orbit coupling.", "The remaining notes are on the crystal's structure and ground state.", "Nearly all the compounds of Am and Ra from which the hull is built are copies of like elements' compounds, so a missing competing phase is likelier than usual.", "A partly filled 5f shell has several states in r²SCAN, and a calculation can end in one that is up to 0.1 eV per atom above the lowest, with another gap and another ranking of the magnetic orders. In our tests against measurement, r²SCAN bound trivalent americium too weakly, by about 0.8 eV for each Am atom, and tetravalent by 0.4. So it can make americium divalent where it really isn't.", "The ground state's moments on americium are the spins alone, without the orbital moments that spin–orbit coupling brings. In trivalent americium, the usual kind, the orbital moment cancels the spin, so americium may really have no moment.", "r²SCAN puts the filled 5f levels of americium too high and the empty ones too low, so the real gap may be much wider than r²SCAN's, as it was by 1.5 to 2 eV in our tests of three dioxides.", "The ground state's two gaps alone don't show whether spin–orbit coupling has inverted the bands.", "With spin–orbit coupling a gap in r²SCAN is usually too narrow, unless the bands are inverted, so it needn't be nearer the real one than the gap without.", "r²SCAN can choose the wrong magnetic order, or give one to a crystal that really has none."], "values": {"mean_charges_e": {"Ra": 1.6, "Sr": 1.64, "Am": 2.05, "Sb": 3.0, "O": -1.38}, "mean_basin_volumes_Å3": {"Ra": 25.2, "Sr": 17.9, "Am": 16.9, "Sb": 9.0, "O": 14.3}}, "structure": {"cell": {"a": 6.059, "b": 6.036, "c": 8.487, "alpha": 90.25, "beta": 90.49, "gamma": 89.99}, "sites": [["Ra", "2i", 0.0029, 0.5083, 0.7492], ["Sr", "2i", 0.4985, 0.0197, 0.7517], ["Am", "1a", 0, 0, 0], ["Am", "1h", 0.5, 0.5, 0.5], ["Sb", "1b", 0, 0, 0.5], ["Sb", "1e", 0.5, 0.5, 0], ["O", "2i", 0.0686, -0.0129, 0.2685], ["O", "2i", 0.2232, 0.2416, 0.5242], ["O", "2i", 0.2478, 0.2875, 0.9895], ["O", "2i", 0.2459, 0.7854, 0.5403], ["O", "2i", 0.3008, 0.7606, 0.9587], ["O", "2i", 0.4595, 0.5456, 0.2316]], "relaxed_in": "r²SCAN", "starting_structure": "a guess, made by putting other elements into another crystal's structure, with its cell estimated from like compounds, by learned potentials and a fit to DFT's volumes"}, "ground_state": {"method": "r²SCAN", "program": "our DFT code", "energy_above_hull_meV_per_atom": 28, "magnetic_order": "ferromagnetic"}, "run_times": {"this_property": ["Our DFT code, r²SCAN single point with Bader charges (20 atoms, 144 k-points, spin-polarised): 3.9 min on 16 vCPUs (Intel Xeon)."]}}